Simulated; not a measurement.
{"formula": "La12Ni6Bi", "space_group": "Im-3", "property": "electric field gradients and quadrupole couplings", "method": {"name": "r²SCAN", "program": "our DFT code", "known_error": "In our tests on 74 crystals, 83 quadrupole couplings of various elements lay typically 10% from the measured ones, and within 25% four times in five, though small ones can be far off."}, "notes": ["The gradients are for atoms at rest. Vzz is the tensor's principal value of largest size. A coupling is the size of eQVzz/h, for the isotope's tabulated quadrupole moment Q (Stone, IAEA, INDC(NDS)-0833, 2021).", "Spin–orbit coupling is left out, which can move the gradients at and beside Bi. In our tests it moved some heavy elements' by next to nothing, and Bi's in Bi₂Se₃ by over half.", "The gradient at Ni is less sure than the known error says. In our repeats of gradients over 0.3 × 10²¹ V/m² that passed our other checks, our DFT code's and VASP's sizes differed by over a quarter at 17 of 48 sites of Ni and 12 of 44 of Ir, against 4% of all others."], "caution": "Some of these results are doubtful; see the notes after them.", "structure": {"cell": {"a": 10.283}, "sites": [["La", "24g", 0, 0.1826, 0.3146], ["Ni", "12e", 0.1238, 0, 0.5], ["Bi", "2a", 0, 0, 0]], "relaxed_in": "r²SCAN", "starting_structure": "a calculated one from the Alexandria database"}, "values": {"sites": {"La": {"Vzz_1e21_V_per_m2": -5.8, "asymmetry": 0.24, "Vzz_axis": "at 85° to its shortest bond (to Ni)", "isotope": "139La", "quadrupole_coupling_size_MHz": 28.9, "highest_NQR_line_MHz": 6.16}, "Ni": {"Vzz_1e21_V_per_m2": 7.15, "asymmetry": 0.49, "isotope": "61Ni", "quadrupole_coupling_size_MHz": 28.0, "highest_NQR_line_MHz": 14.6}, "Bi": {"Vzz_1e21_V_per_m2": 0.0}}}, "ground_state": {"method": "r²SCAN", "program": "our DFT code", "energy_above_hull_meV_per_atom": 8, "magnetic_order": "none"}, "notes_on_the_results": {"notes": ["At Ni, a coarser mesh of k-points may change the gradient by up to a quarter, or by 0.04 × 10²¹ V/m² where it is small."]}, "run_times": {"this_property": ["Our DFT code, r²SCAN single point with electric field gradients, 2 runs (19 atoms): 16 s (7×7×7 k-mesh) and 23 s (6×6×6 k-mesh) on 16 vCPUs (AMD EPYC)."]}}